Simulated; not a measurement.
{"formula": "EuMgSi2O6", "space_group": "C2/c", "property": "relaxed structure and formation energy", "method": {"name": "r²SCAN", "program": "dft", "known_error": "On oxides and halides in our tests, it missed measured formation enthalpies by 0.07 eV per atom and volumes by 1% on average. Its competing phases and elements may have used any of our builds. Put on one zero, their energies agreed within 0.13 meV per atom in nine of ten, but about one magnetic run in fifty ended in another state."}, "notes": ["A learned potential took the relaxation's first steps, and DFT finished it. No distortion of lower symmetry was looked for, except any that an order of spins or orbitals brings, so the crystal may be unstable against one.", "The hull is built from a list of measured and predicted phases of these elements, in the same method. Most of those were relaxed by a learned potential and then loosely by DFT, which in a few left the potential's cell as it was.", "A label such as O1 counts that element's sites, in the structure's order.", "Our list of phases has no other structure of this formula, so none was compared.", "r²SCAN can make the volume of a compound of divalent Eu 5% too small.", "r²SCAN can choose the wrong magnetic order, or give one to a crystal that really has none."], "caution": "Some of these results are doubtful; see the notes after them.", "values": {"formation_energy_eV_per_atom": -3.143, "energy_above_hull_meV_per_atom": 0, "cohesive_energy_eV_per_atom": 6.17, "band_gap_eV": 0.75, "gap_is_direct": false, "least_direct_gap_eV": 0.76, "density_g_per_cm3": 4.73, "volume_Å3_per_atom": 11.54, "magnetic_order": "ferromagnetic", "kind_of_order_is_decided_in_this_method": false, "net_moment_μB_per_formula_unit": 7.0, "dimensions_of_bonding": 3, "is_polar": false, "nearest_neighbours_Å": {"Si–O": 1.59, "Mg–O": 2.07, "Eu–O": 2.5}, "neighbours": {"Eu": "8 O at 2.50 to 2.73 Å [4 more O at 3.49 to 3.55 Å]", "Mg": "6 O (2 at 2.07 and 4 at 2.11 Å) [MgO₆ octahedron, angles 83 to 98°]", "Si": "4 O at 1.59 to 1.69 Å [SiO₄ tetrahedron, angles 104 to 120°]", "O1": "1 Si at 1.60 Å, 2 Mg at 2.07 and 2.11 Å and 1 Eu at 2.50 Å", "O2": "1 Si at 1.59 Å, 1 Mg at 2.11 Å and 1 Eu at 2.52 Å", "O3": "2 Si at 1.67 and 1.69 Å (137° apart) and 2 Eu at 2.63 and 2.73 Å"}, "shortest_distances_of_other_pairs_Å": {"Si–Si": 3.13, "Mg–Mg": 3.14, "Mg–Si": 3.2, "Eu–Si": 3.23, "Eu–Mg": 3.29}, "lowest_mixture_of_other_formulas": [{"formula": "Eu2MgSi2O7", "space_group": "P-42_1m", "share_of_atoms": 0.6, "formation_energy_eV_per_atom": -3.193, "structure_is_from": "the Materials Project"}, {"formula": "MgSiO3", "space_group": "P2_1/c", "share_of_atoms": 0.25, "formation_energy_eV_per_atom": -3.069, "structure_is_from": "the Materials Project"}, {"formula": "SiO2", "space_group": "P3_221", "share_of_atoms": 0.15, "formation_energy_eV_per_atom": -3.021, "structure_is_from": "the Materials Project"}], "energy_above_that_mixture_meV_per_atom": -7}, "structure": {"cell": {"a": 9.834, "b": 9.176, "c": 5.292, "beta": 104.86}, "sites": [["Eu", "4e", 0, 0.1945, 0.25], ["Mg", "4e", 0, 0.5923, 0.25], ["Si", "8f", 0.2177, 0.0915, 0.7862], ["O", "8f", 0.114, 0.4198, 0.136], ["O", "8f", 0.1444, 0.2457, 0.7074], ["O", "8f", 0.1551, 0.0147, 0.0201]], "relaxed_in": "r²SCAN", "before_relaxation": {"source": "a guess, made by putting other elements into another crystal's structure, and relaxing or resizing it with learned potentials", "space_group": "C2/c", "cell": {"a": 9.869, "b": 9.118, "c": 5.297, "beta": 105.37}, "sites": [["Eu", "4e", 0, 0.1948, 0.25], ["Mg", "4e", 0, 0.5918, 0.25], ["Si", "8f", 0.2176, 0.0917, 0.784], ["O", "8f", 0.1142, 0.4194, 0.1371], ["O", "8f", 0.1443, 0.2471, 0.7064], ["O", "8f", 0.1551, 0.0139, 0.016]]}}, "notes_on_the_results": {"notes": ["The lowest orders that were compared lie within 1 meV per magnetic atom of each other, so in this method the crystal would order only below about 10 K, if at all, unless other pairs of spins couple more strongly.", "Through its 8 O, Eu shares edges with 2 Eu, 3 Mg and 4 Si, and corners with 4 Si. Through its 6 O, Mg shares edges with 3 Eu and 2 Mg, and corners with 6 Si. Through its 4 O, Si shares edges with 2 Eu, and corners with 2 Eu, 3 Mg and 2 Si (Si–O–Si 137°).", "The formation energy is relative to distorted bcc Eu (antiferromagnetic in r²SCAN), hcp Mg, diamond Si and O₂ molecules.", "The relaxed crystal is itself among the listed phases, one built by analogy with a form of CaMgSi₂O₆.", "The magnetic order is undecided, since the lowest states are too close to rank with confidence.", "The gap depends on the order: in r²SCAN and on the same k-points, another state, with opposed spins and no net moment, has a gap that is 0.11 eV wider.", "The band gap is indirect, from the zone-boundary point k = (1, 0, 0) to Γ. Both edges of the gap belong to the majority spin. The least direct gap within one spin lies at Γ. r²SCAN puts europium's filled 4f states too high, so the real gap may be much wider than r²SCAN's. Here k is in the reciprocal axes of the conventional cell."]}, "run_times": {"relaxation_and_ground_state": ["The learned potential PET-OMat, first guess at the structure, which DFT may not use (20 atoms): 10 s on 4 vCPUs (Intel Xeon).", "r²SCAN single point, 3 runs (20 atoms, 48 k-points, spin-polarised): from 16 s (light settings) to 30 s on 4 vCPUs (Intel Xeon), summing to 69 s.", "r²SCAN single point, 13 runs (spin-polarised): from 7 s (20 atoms, 60 k-points, light settings) to 23 s (40 atoms, 90 k-points) on 16 vCPUs, summing to 2.6 min.", "r²SCAN relaxation (20 atoms, 90 k-points, spin-polarised, 6 steps): 10 s on 16 vCPUs (AMD EPYC).", "r²SCAN single point with band energies, 2 runs (20 atoms, 180 k-points, spin-polarised): 19 s (bands at 186 k-points) and 25 s (bands at 48 k-points) on 16 vCPUs.", "Together these used 62 vCPU-minutes."]}}